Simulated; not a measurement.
{"formula": "ZnAl4S7", "space_group": "Pmn2_1", "property": "electric field gradients and quadrupole couplings", "method": {"name": "r²SCAN+rVV10", "program": "dft", "known_error": "In our tests on 74 crystals, 83 quadrupole couplings of various elements lay typically 10% from the measured ones, and within 25% four times in five, though small ones can be far off."}, "notes": ["The gradients are for atoms at rest. Vzz is the tensor's principal value of largest size. A coupling is the size of eQVzz/h, for the isotope's tabulated quadrupole moment Q (Stone, IAEA, INDC(NDS)-0833, 2021). A site's number counts its element's sites in the structure's order.", "The remaining notes are on the crystal's structure and ground state.", "The gap in r²SCAN+rVV10 is typically 20 to 30% too narrow, by our tests."], "values": {"sites": {"Zn": {"Vzz_1e21_V_per_m2": 14.2, "asymmetry": 0.05, "isotope": "67Zn", "quadrupole_coupling_size_MHz": 41.9, "highest_NQR_line_MHz": 12.6}, "Al1": {"Vzz_1e21_V_per_m2": -2.14, "asymmetry": 0.1, "Vzz_axis": "towards a neighbouring S", "isotope": "27Al", "quadrupole_coupling_size_MHz": 7.57, "highest_NQR_line_MHz": 2.27}, "Al2": {"Vzz_1e21_V_per_m2": -2.17, "asymmetry": 0.12, "Vzz_axis": "towards a neighbouring S", "isotope": "27Al", "quadrupole_coupling_size_MHz": 7.7, "highest_NQR_line_MHz": 2.3}, "S1": {"Vzz_1e21_V_per_m2": -5.7, "asymmetry": 0.18, "isotope": "33S", "quadrupole_coupling_size_MHz": 9.56, "highest_NQR_line_MHz": 4.81}, "S2": {"Vzz_1e21_V_per_m2": -7.85, "asymmetry": 0.69, "isotope": "33S", "quadrupole_coupling_size_MHz": 13.2, "highest_NQR_line_MHz": 7.1}, "S3": {"Vzz_1e21_V_per_m2": -8.92, "asymmetry": 0.18, "isotope": "33S", "quadrupole_coupling_size_MHz": 15.0, "highest_NQR_line_MHz": 7.53}, "S4": {"Vzz_1e21_V_per_m2": -8.2, "asymmetry": 0.14, "isotope": "33S", "quadrupole_coupling_size_MHz": 13.8, "highest_NQR_line_MHz": 6.91}}}, "structure": {"cell": {"a": 14.886, "b": 6.386, "c": 6.079}, "sites": [["Zn", "2a", 0, 0.2528, 0], ["Al", "4b", 0.1247, 0.3486, 0.4617], ["Al", "4b", 0.2431, 0.8255, 0.4611], ["S", "2a", 0, 0.166, 0.3577], ["S", "4b", 0.1219, 0.6708, 0.3404], ["S", "4b", 0.1299, 0.3292, 0.8344], ["S", "4b", 0.2473, 0.1646, 0.3388]], "relaxed_in": "r²SCAN+rVV10", "starting_structure": "a calculated one from the Materials Project"}, "ground_state": {"method": "r²SCAN+rVV10", "program": "dft", "energy_above_hull_meV_per_atom": 102, "magnetic_order": "none"}, "notes_on_the_results": {"notes": ["By Löwdin's projections, Al1's p orbital along the axis of Vzz holds 0.56 electrons, and the two across it 0.52 each on average; Al2's p orbital along the axis of Vzz holds 0.55 electrons, and the two across it 0.51 each on average. These counts move charge from anions to cations, so they compare only between sites with like neighbours, and to about 0.03 electron. In our tests an imbalance of under 0.2 electron followed the gradient poorly."]}, "run_times": {"this_property": ["r²SCAN+rVV10 single point with electric field gradients (24 atoms, 72 k-points): 14 s on 16 vCPUs (AMD EPYC).", "r²SCAN+rVV10 single point (24 atoms, 72 k-points): 26 s on 16 vCPUs (AMD EPYC).", "Together these used 11 vCPU-minutes."]}}